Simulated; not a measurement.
{"formula": "C18H18BNO", "space_group": "P-1", "property": "band gap", "method": {"name": "HSE06, without phonons or spin–orbit coupling, but for the values that name the coupling", "program": "dft", "known_error": ""}, "notes": ["Coordinates of k are in the reciprocal axes of the conventional cell."], "structure": {"cell": {"a": 7.685, "b": 7.619, "c": 12.604, "alpha": 73.72, "beta": 75.58, "gamma": 76.81}, "sites": [["C", "2i", -0.0045, 0.0928, 0.3333], ["C", "2i", 0.0541, 0.0149, 0.8177], ["C", "2i", 0.0925, 0.0132, 0.7045], ["C", "2i", 0.0724, 0.0894, 0.106], ["C", "2i", 0.12, 0.1968, 0.2571], ["C", "2i", 0.1601, 0.1962, 0.1419], ["C", "2i", 0.1735, 0.5141, 0.2113], ["C", "2i", 0.1806, 0.3235, 0.4109], ["C", "2i", 0.2123, 0.527, 0.1007], ["C", "2i", 0.223, 0.3216, 0.287], ["C", "2i", 0.2427, 0.4457, 0.8718], ["C", "2i", 0.2734, 0.4491, 0.7595], ["C", "2i", 0.3953, 0.7703, 0.4466], ["C", "2i", 0.4244, 0.3332, 0.7133], ["C", "2i", 0.4253, 0.2536, 0.2443], ["C", "2i", 0.4616, 0.7843, 0.2161], ["C", "2i", 0.4765, 0.2543, 0.1352], ["C", "2i", 0.498, 0.2212, 0.8958], ["H", "2i", 0.0354, 0.9061, 0.578], ["H", "2i", 0.0364, 0.3749, 0.44], ["H", "2i", 0.1214, 0.099, 0.846], ["H", "2i", 0.1016, 0.0863, 0.0175], ["H", "2i", 0.11, 0.6279, 0.2518], ["H", "2i", 0.1269, 0.5339, 0.9099], ["H", "2i", 0.19, 0.095, 0.6457], ["H", "2i", 0.1787, 0.6589, 0.0418], ["H", "2i", 0.1806, 0.5409, 0.7079], ["H", "2i", 0.2149, 0.185, 0.4637], ["H", "2i", 0.2601, 0.4135, 0.4255], ["H", "2i", 0.27, 0.7359, 0.4375], ["H", "2i", 0.3431, 0.8794, 0.2449], ["H", "2i", 0.4006, 0.7402, 0.5354], ["H", "2i", 0.4, 0.9169, 0.4069], ["H", "2i", 0.3815, 0.7925, 0.8996], ["H", "2i", 0.416, 0.8666, 0.0472], ["H", "2i", 0.4836, 0.7895, 0.6959], ["B", "2i", 0.3079, 0.3301, 0.0698], ["O", "2i", 0.4481, 0.344, 0.6027], ["N", "2i", 0.3536, 0.3336, 0.9403]], "relaxed_in": "r²SCAN+rVV10", "starting_structure": "a measured one from the Crystallography Open Database"}, "values": {"band_gap_eV": 3.58, "gap_type": "direct", "valence_top_at": "zone-boundary point k = (0.5, 0.5, 0.5)", "conduction_bottom_at": "zone-boundary point k = (0.5, 0.5, 0.5)", "least_direct_gap_eV": 3.58, "band_gap_with_spin_orbit_eV": 3.58}, "ground_state": {"method": "r²SCAN+rVV10", "program": "dft", "energy_above_hull_meV_per_atom": 253, "band_gap_eV": 2.79, "magnetic_order": "none"}, "notes_on_the_results": {"notes": ["Spin–orbit coupling doesn't change the gap in r²SCAN on this structure, and so is taken not to change HSE06's.", "The remaining notes are on the crystal's structure and ground state.", "Its volume ends 6% smaller than in the measured structure from which it began. The calculation leaves out thermal and zero-point expansion."]}, "run_times": {"this_property": ["HSE06 single point with band energies (78 atoms, 18 k-points, bands at 6 k-points): 51 s on 32 vCPUs (Intel Xeon).", "r²SCAN single point, 2 runs (78 atoms): 17 s (75 k-points) and 21 s (18 k-points) on 16 vCPUs.", "r²SCAN single point with band energies, 3 runs (78 atoms, 18 k-points): from 17 s (bands at 73 k-points) to 27 s (bands at 45 k-points) on 16 vCPUs, summing to 63 s.", "r²SCAN+SOC single point with band energies (78 atoms, 18 k-points, with a search for the band edges over many further k-points): 55 s on 16 vCPUs (Intel Xeon).", "Together these used 69 vCPU-minutes.", "Of these, the runs added for a study of the band edges with spin–orbit coupling (methods run: r²SCAN, r²SCAN+SOC) used 42 vCPU-minutes.", "A calculation may also rest on runs that weren't added for it."]}}